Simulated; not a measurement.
{"formula": "MgTaVO6", "space_group": "P4_2nm", "property": "second-order optical susceptibility", "method": {"name": "r²SCAN perturbation theory to third order, for the electrons at low frequency with the ions held", "program": "The DFT code, with our own scripts for the figures over directions", "known_error": "In our tests on CdTe, ZnGeP₂, GaAs and ZnO, whose gaps in r²SCAN are under 1.5 eV, the largest entries were 1.2, 1.2, 1.35 and 3.2 times those measured with infrared light (ZnO's by Zu et al., arXiv:2304.14532), and a smaller entry was far rougher."}, "notes": ["The response has local fields but no excitons, and keeps r²SCAN's own gap, which is about 1.3 eV on its k-mesh, though a mesh can miss the band edges.", "d is half of χ⁽²⁾, in Voigt's notation with x, y and z along a, b and c. Symmetry, and Kleinman's at low frequency, gives the entries that aren't listed, and all change sign in the inverted crystal.", "A powder's d is Kurtz and Perry's root mean square over orientations, which ignores phase matching. The largest d is a size, without its sign.", "Miller's ratio is the powder's d over the cube of the mean linear susceptibility.", "The values leave out spin–orbit coupling.", "The remaining notes are on the crystal's structure and ground state.", "The gap in r²SCAN is typically 20 to 30% too narrow, by our tests."], "caution": "Some of these results are doubtful; see the notes after them.", "structure": {"cell": {"a": 4.637, "c": 8.896}, "sites": [["Mg", "2a", 0, 0, 0], ["Ta", "2a", 0, 0, 0.3328], ["V", "2a", 0, 0, 0.6686], ["O", "4c", 0.1866, 0.1866, 0.513], ["O", "4c", 0.1978, 0.1978, 0.8217], ["O", "4c", 0.2109, 0.2109, 0.1792]], "relaxed_in": "r²SCAN", "starting_structure": "a calculated one from the Alexandria database"}, "values": {"powder_d_pm_per_V": 13.7, "largest_d_with_pump_and_harmonic_polarised_alike_pm_per_V": 16.3, "light_polarised_for_that_d": "at θ = 49° from z, at any φ", "d_pm_per_V": {"d31": 12.7, "d33": 7.26}, "refractive_indices_for_light_polarised": {"across c": 2.608, "along c": 2.649}, "miller_ratio_pm_per_V": 0.068}, "ground_state": {"method": "r²SCAN", "program": "dft", "energy_above_hull_meV_per_atom": 96, "magnetic_order": "none"}, "notes_on_the_results": {"notes": ["A vibration at Γ is imaginary, at 179i cm⁻¹, so in r²SCAN the crystal would distort, unless zero-point motion or heat holds it. The values are for the structure as it stands."]}, "run_times": {"this_property": ["r²SCAN DFPT Raman tensors and χ⁽²⁾ with their ground state (18 atoms, 75 k-points, further k-points of its own for the field's response): 84 s on 16 vCPUs (Intel Xeon)."]}}